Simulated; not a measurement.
{"title": "Diffusion of Sb through hexagonal VN, by V vacancies", "series": ["Guests in hexagonal VN, on the V site", "Sb in conducting nitrides, on a metal's site"], "method": "Plane-wave PAW DFT in our DFT code, in a neutral periodic cell of the ideal crystal, of fixed size, at 0 K, with no zero-point energy or spin–orbit coupling. The learned potential PET-OMat-S 1.0 proposed starting structures, and gives none of the values. r²SCAN relaxed them with quicker settings: a 2×2×2 k-mesh, a smearing of 0.2 eV, coarser grids, larger cores for a host's late metals, and plane waves that fade out around 390 eV. r²SCAN's energies are single points at those structures, on a 6×6×6 mesh (interpolated from a coarser one) with that cutoff at 510 eV and a search for lower electronic and magnetic states, and are extrapolated from a smearing of 0.1 eV to none. PBEsol, RPBE and optB86b-vdW gave single points on the coarse mesh, with spin only where r²SCAN has moments and with those structures stretched to each one's own lattice, and take r²SCAN's correction for the mesh. As a second code, VASP repeated r²SCAN's single points on the coarse mesh, at 600 eV and with its own PAW datasets, and takes the same correction. It's left out where its run seems to have lost the guest's moment, or didn't converge.", "search": "The potential found 10 forms and tried 41 paths between them. r²SCAN then made 8 relaxations, screened the saddles that could matter by single points, and made 7 climbing-image elastic bands, from bent starts. No saddle's vibrations were calculated. The search allows one vacancy, within 4.8 Å of the guest, and at most one host atom on a wrong site, so it leaves out clusters of vacancies. This is diffusion through the perfect lattice, while in a real film grain boundaries are often much faster.", "definitions": "The migration barrier is the highest saddle of the lowest path found on which the guest can travel without end, over the defect's lowest form. The pair has to travel as a whole, so the vacancy must also get round the guest, or leave it and come back. A binding energy is positive where the two attract. The activation energies are the highest saddle over the lone guest on its site, with and without the cost of making the vacancy, and hold at low temperature while few guests are paired. But where a vacancy costs less than the binding energy, most guests on these sites are paired in equilibrium, so the one with equilibrium vacancies counts from the pair, and equals the migration barrier. Clusters aren't allowed for. A guest that prefers another sort of site has to pay that difference too. A removed host atom goes to a reservoir at either of two limits. Each is where the host meets that pure element (body-centred cubic V; N₂ gas) or, if that comes first, where the other element's vacancies cost nothing. Each method has its own limits, which are named as in r²SCAN. These are outer bounds, which ignore antisites, the host's other compounds and any that the guest would form. A relaxation volume is by how much the defect would swell the crystal at a fixed shape (which the bulk modulus also assumes), and directions are on the conventional cell's three axes.", "known_errors": "Against measurements, the main method's activation energies with equilibrium vacancies, taken at a pure element's chemical potential or midway between the two and not at these records' narrower limits, were 51% off on average (2.25 eV, and at worst 101% too high, for Mo in MoSi₂) for 10 cases in TiC, ZrC, NbC, NiAl, MoSi₂, TiSi₂, CoSi₂ and TiN, and 9 were too high. That misses our mark for the values. The other functionals erred alike. The cell's size and the search's limits explain a part. The rest, which wasn't tested, is probably that real samples are off stoichiometry, and diffuse by clusters of defects or along boundaries. So diffusion in a real film may be many decades faster. The barrier wasn't checked apart from the other terms. In tests, a final mesh 1.6 times as dense moved 9 barriers by 0.01 eV on average (0.4% of their size, and 0.03 eV at most), and 21 vacancies' formation energies by 0.03 eV on average (1.4% of their size, and 0.13 eV at most). Cells of twice the size moved 14 barriers by 0.09 eV on average (3.0% of their size, and 0.39 eV at most), and 12 vacancies' formation energies by 0.07 eV on average (2.3% of their size, and 0.29 eV at most). VASP in our DFT code's place moved 7 barriers by 0.01 eV on average (0.3% of their size, and 0.02 eV at most), and 4 vacancies' formation energies by 0.01 eV on average (0.3% of their size, and 0.02 eV at most). The search can miss a lower path or form. Of 53 routes that a test searched again, twice as hard and with other potentials, 4 ended with a saddle or a resting form over 0.1 eV lower, and 2 with one that much higher, by up to 23% of the barrier. Binding energies are less sure in proportion. The denser mesh moved 7 of them by 0.03 eV on average (9% of their size, and 0.06 eV at most), and the larger cells moved 10 by 0.04 eV (10%, and 0.14 eV at most).", "doubts": ["Some of these results are doubtful; see the notes after them."], "host": {"name": "hexagonal VN", "structure": "WC type", "space_group": "P-6m2 (187)", "r²SCAN lattice constants, Å": [2.728, 2.728, 2.633], "r²SCAN bulk modulus, GPa": 359, "supercell": "128 sites, at least 10.53 Å from their images", "formation energy, eV per atom": {"r²SCAN": -1.35, "PBEsol": -1.38, "RPBE": -0.97, "optB86b-vdW": -1.37, "r²SCAN in VASP": -1.36}, "r²SCAN mean Bader charges, e": {"V": 1.49, "N": -1.49}, "r²SCAN chemical potentials, in eV from the pure elements'": {"V-rich": {"V": 0.0, "N": -2.71}, "N-rich": {"V": -2.71, "N": 0.0}}}, "values": {"migration barrier, eV": {"r²SCAN": 2.9, "PBEsol": 3.1, "RPBE": 2.83, "optB86b-vdW": 2.98, "r²SCAN in VASP": 2.92}, "vacancy's formation energy, eV": {"against pure V": {"r²SCAN": 4.66, "PBEsol": 4.79, "RPBE": 4.03, "optB86b-vdW": 4.69, "r²SCAN in VASP": 4.65}, "V-rich": {"r²SCAN": 4.66, "PBEsol": 4.79, "RPBE": 4.03, "optB86b-vdW": 4.69, "r²SCAN in VASP": 4.65}, "N-rich": {"r²SCAN": 1.95, "PBEsol": 2.03, "RPBE": 2.08, "optB86b-vdW": 1.96, "r²SCAN in VASP": 1.92}}, "activation energy with equilibrium vacancies, eV": {"V-rich": {"r²SCAN": 6.85, "PBEsol": 7.2, "RPBE": 6.18, "optB86b-vdW": 6.97, "r²SCAN in VASP": 6.86}, "N-rich": {"r²SCAN": 4.14, "PBEsol": 4.44, "RPBE": 4.24, "optB86b-vdW": 4.24, "r²SCAN in VASP": 4.14}}, "binding energy of the lowest pair, eV": {"r²SCAN": 0.71, "PBEsol": 0.7, "RPBE": 0.67, "optB86b-vdW": 0.7, "r²SCAN in VASP": 0.71}, "activation energy at a fixed concentration of vacancies, eV": {"r²SCAN": 2.2, "PBEsol": 2.41, "RPBE": 2.15, "optB86b-vdW": 2.28, "r²SCAN in VASP": 2.21}, "r²SCAN binding energy of a pair 4.72 Å apart, partly with the quicker settings, eV": -0.04, "the path's highest hop that moves the guest": {"in which": "the guest moves 2.65 Å", "its top over the lowest pair, eV": {"r²SCAN": 1.55, "PBEsol": 1.74, "RPBE": 1.54, "optB86b-vdW": 1.65, "r²SCAN in VASP": 1.65}}, "directions": "That barrier is for travel within the (0 0 1) plane or any equivalent. A vacancy that goes further than 4.8 Å from the guest wasn't tried, and might open more directions at that barrier.", "migration barrier in all three dimensions (an upper bound), eV": {"r²SCAN": 3.16, "PBEsol": 3.2, "RPBE": 2.92, "optB86b-vdW": 3.12, "r²SCAN in VASP": 3.13}, "agreement": "r²SCAN, PBEsol, RPBE and optB86b-vdW put the migration barrier from 2.83 to 3.10 eV, a spread of 9% of r²SCAN's value."}, "rates": {"about": "Each is log₁₀ of a rate in s⁻¹, as ν exp(−E/kT) with that functional's energy. ν is 6 THz, the frequency in a sine-shaped well of the limiting hop's r²SCAN height, length and mass. That leaves out the entropy and the number of equivalent hops, which can add two or more decades, and an error of 0.1 eV is 0.75 decades at 400 °C.", "one pair's passages over the highest saddle": {"100 °C": {"r²SCAN": -26.4, "PBEsol": -29.2, "RPBE": -25.4, "optB86b-vdW": -27.5}, "400 °C": {"r²SCAN": -9.0, "PBEsol": -10.5, "RPBE": -8.4, "optB86b-vdW": -9.5}, "800 °C": {"r²SCAN": -0.9, "PBEsol": -1.8, "RPBE": -0.5, "optB86b-vdW": -1.2}}}, "the lowest form, in r²SCAN": {"form": "The guest is on a site of V, 0.25 Å from its centre. Empty site: V (2.4 Å from the guest).", "guest's nearest atoms' distances, Å": {"N": [2.08, 2.08, 2.09, 2.32, 2.32, 2.32]}, "guest's Bader charge, e": 1.74, "guest's Bader volume, Å³": 12.1, "guest's moment, μB": 0.0, "relaxation volume, Å³": 6.1, "atoms around the guest (x y z from it, Å)": "N -1.53 -0.88 1.11; N 0.00 1.76 1.11; N 1.53 -0.88 1.11; N 1.41 -0.81 -1.65; N -1.41 -0.81 -1.65; N 0.00 1.63 -1.65; V 1.39 -2.39 -0.25; V -1.39 -2.39 -0.25; V -2.77 0.00 -0.25; V 2.77 0.00 -0.25; V 1.38 2.40 -0.25; V -1.38 2.40 -0.25; V 0.00 0.00 -2.92; N 0.00 -3.14 1.08; N 2.72 1.57 1.08; N -2.72 1.57 1.08"}, "the highest saddle, in r²SCAN": {"on a hop in which": "an atom of V moves 2.66 Å", "that atom's nearest atoms' distances, Å": {"N": [1.83, 1.83, 2.15, 2.15], "V": [2.3]}, "guest's nearest atoms' distances, Å": {"N": [2.14, 2.14, 2.16, 2.16, 2.19, 2.19], "V": [2.69, 2.69, 2.74, 2.74, 2.76]}, "guest's Bader charge, e": 1.84, "guest's Bader volume, Å³": 11.5, "guest's moment, μB": 0.04, "relaxation volume, Å³": 9.3, "atoms around the guest (x y z from it, Å)": "N -1.41 -0.77 -1.42; N -1.41 -0.77 1.42; N 1.44 -0.81 1.39; N 1.44 -0.81 -1.39; N 0.05 1.69 -1.38; N 0.05 1.69 1.38; V 0.03 0.04 -2.69; V 0.03 0.04 2.69; V -1.38 -2.36 0.00; V -2.74 0.06 0.00; V 1.28 -2.44 0.00; V -1.36 2.45 0.00; V 1.44 2.46 0.00; V 3.07 -1.00 0.00; N -0.03 -3.14 1.33; N -0.03 -3.14 -1.33; N -2.70 1.64 -1.31; N -2.70 1.64 1.31"}, "path": {"about": "Energies here are r²SCAN's with the quicker settings, over form A, which is the lowest with the final ones. These hops can be repeated without end, and each round advances the guest by 2.36 Å along [2 1 0] on average.", "forms": {"A": {"energy, eV": 0.0, "form": "The guest is on a site of V, 0.25 Å from its centre. Empty site: V (2.4 Å from the guest)."}, "B": {"energy, eV": 0.34, "form": "The guest is on a site of V, 0.07 Å from its centre. Empty site: V (2.7 Å from the guest)."}, "C": {"energy, eV": 0.8, "form": "The guest is on a site of V, 0.02 Å from its centre. Empty site: V (4.7 Å from the guest)."}, "D": {"energy, eV": 0.75, "form": "The guest is on a site of V, 0.0 Å from its centre. Empty site: V (4.7 Å from the guest)."}}, "hops": [{"from": "B", "to": "C", "in which": "an atom of V moves 2.66 Å", "top, eV": 3.03}, {"from": "C", "to": "B", "in which": "an atom of V moves 2.66 Å", "top, eV": 3.03}, {"from": "B", "to": "D", "in which": "an atom of V moves 2.64 Å", "top, eV": 2.87}, {"from": "D", "to": "B", "in which": "an atom of V moves 2.64 Å", "top, eV": 2.87}, {"from": "B", "to": "B", "in which": "the guest moves 2.65 Å", "top, eV": 1.72}]}, "notes_on_the_results": {"doubts": ["The final run for the highest saddle fell 0.15 eV into another electronic or magnetic state, and the atoms weren't relaxed again.", "The final run for another saddle fell 0.12 eV into another electronic or magnetic state, and the atoms weren't relaxed again."]}, "run_times": ["r²SCAN relaxation of the perfect supercell, in our DFT code (128 atoms): 50 s on 16 vCPUs (AMD EPYC).", "r²SCAN single points at the full cutoff, on the fine mesh with a search for lower electronic states, and on the coarse mesh, in our DFT code, 2 runs (127 to 128 atoms): 379 to 614 s each on 32 vCPUs (AMD EPYC).", "single points in PBEsol, RPBE, optB86b-vdW, in our DFT code, 2 runs (127 to 128 atoms): 97 to 128 s each on 8 vCPUs (AMD EPYC).", "relaxations of a reference crystal or molecule in each functional, in our DFT code, 8 runs (1 to 6 atoms): 8 to 54 s each on 8 vCPUs (AMD EPYC).", "a search for forms and paths with the learned potential PET-OMat-S 1.0, which only proposes structures (127 atoms): 452 s on 8 vCPUs (Intel Xeon).", "a stretch of the search for the lowest path, which is many r²SCAN relaxations and elastic bands, in our DFT code (127 atoms): 145 s on one H100.", "r²SCAN single points at the full cutoff, on the fine mesh with a search for lower electronic states, and on the coarse mesh, in our DFT code, 8 runs (127 to 128 atoms): 32 to 132 s each on one H100.", "single points in PBEsol, RPBE, optB86b-vdW, in our DFT code, 2 runs (127 to 128 atoms): 13 to 209 s each on one H100.", "a search for single sites' forms with the learned potential PET-OMat-S 1.0, which only proposes structures, 2 runs (127 to 128 atoms): 49 to 734 s each on 4 vCPUs (AMD EPYC, Intel Xeon).", "r²SCAN relaxations of one site, in our DFT code, 2 runs (127 to 128 atoms): 66 to 87 s each on 8 vCPUs (AMD EPYC, AMD EPYC 9755)."]}